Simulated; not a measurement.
{"formula": "ZnIn2SnP4", "space_group": "I-42m", "property": "point defect", "of": {"defect": "Zn vacancy"}, "method": {"name": "r²SCAN supercell at one k-point, searched from several starting structures in PBEsol, corrected for its size, and set against HSE06's band edges", "program": "VASP 6.6.1, with our DFT code for the band edges and the permittivity, and pydefect 0.10.1 for the correction", "known_error": "This sort of defect wasn't checked systematically, but donors' levels deeper than 0.1 eV were 0.4 eV from measured ones on average, and anion vacancies' 0.6 eV; formation energies were 0.5 eV off for Schottky and Frenkel pairs, nearly all in halides, and a like calculation of neutral oxygen vacancies was 0.8 eV off."}, "notes": ["At a charge of 0 or above, the vacancy's holes can bond the anions around it in many ways. So further starting structures brought those anions together, or moved one towards the empty site. The most promising new structures, if any, were also relaxed in r²SCAN, and count where it finds them clearly lower. A still lower one isn't ruled out."], "caution": "Some of these results are doubtful; see the notes after them.", "structure": {"cell": {"a": 5.775, "c": 11.587}, "sites": [["Zn", "2a", 0, 0, 0], ["In", "4d", 0, 0.5, 0.25], ["Sn", "2b", 0, 0, 0.5], ["P", "8i", 0.2401, 0.2401, 0.1189]], "relaxed_in": "r²SCAN", "starting_structure": "a calculated one, made by putting other elements into a structure from the Materials Project or the Crystallography Open Database and relaxing it with the learned potential PET-OMat"}, "values": {"host_band_gap_eV": 1.46, "stable_charges": [2, 0, -2], "further_charges_may_be_stable": true, "transition_levels": [{"charges": "+2/0", "above_valence_band_eV": 0.5, "below_conduction_band_eV": 0.95}, {"charges": "0/-2", "above_valence_band_eV": 0.54, "below_conduction_band_eV": 0.92}], "formation_energy_with_fermi_level_at_valence_band_top_eV": {"+4": 2.06, "+3": 1.79, "+2": 1.48, "+1": 2.0, "0": 2.48, "-2": 3.57}, "formation_energy_with_fermi_level_in_mid_gap_eV": 2.11, "growth_for_these_energies": {"favours_the_defect": "most", "chemical_potentials_from_elements_at_0_K_eV": {"Zn": -0.96}, "in_equilibrium_with": ["the phases into which the crystal would decompose, in its place", "solid ZnSnP₂ from the Materials Project", "solid SnP from our own calculations", "solid ZnSnP₁₄ from the Materials Project"]}, "opposite_growth": {"chemical_potentials_from_elements_at_0_K_eV": {"Zn": -0.14}, "in_equilibrium_with": ["the phases into which the crystal would decompose, in its place", "elemental Sn", "solid ZnSnP₂ from the Materials Project", "solid Zn₃P₂ from the Materials Project"], "adds_to_formation_energy_eV": 0.82}, "capture_of_a_carrier": {"charge_before": 2, "captures": "electron", "zero_phonon_line_eV": 0.94, "relaxation_energy_eV": 0.29, "mean_phonon_energy_meV": 13, "huang_rhys_factor": 21.6, "classical_barrier_to_nonradiative_capture_eV": 0.36, "emission_peak_if_radiative_eV": 0.65, "emission_width_at_300_K_eV": 0.29}}, "ground_state": {"method": "r²SCAN", "program": "our DFT code", "energy_above_hull_meV_per_atom": 8, "magnetic_order": "none"}, "notes_on_the_results": {"notes": ["Charges from +4 to −2 were calculated, in a supercell of 48 atoms whose images lie 10.8 Å apart. There, at one mean-value k-point, away from Γ, VASP relaxed 40 defect structures with PBEsol, and then, with r²SCAN, the best at each charge that the defect held. A relaxation stops, often at its first step in the second functional, once it is predicted to gain under 4 meV more in the first or 8 meV in the second, and that gain is counted. One that runs out of steps may have up to 50 meV left. The size correction (after Kumagai and Oba) uses a static permittivity of 12.8.", "Aligned by the mean electrostatic potential, HSE06's valence-band top lies 0.26 eV below r²SCAN's, and its conduction-band bottom 0.12 eV above r²SCAN's, whose gap is 1.08 eV with the supercell's settings. These values leave out spin–orbit coupling, which narrows the ground state's gap by 0.03 eV. Unless it is said below, a deep level stays put while those edges move, so its depth changes by that edge's shift.", "The level (+2/0) takes more than one electron at once, but there the charge +1 lies 0.02 eV higher, so near that a negative U isn't shown. The level (0/−2) takes more than one electron at once (negative U), and there the charge −1 lies 0.41 eV higher by a hydrogen-like estimate.", "At a charge of −2, its 4 nearest P (at first 2.40 Å away) move about 0.15 Å inwards. At a charge of 0, one P atom nearby moves 2.4 Å, into the empty site, and then has 3 P at 2.26 to 2.31 Å. At a charge of +2, one P atom nearby moves 2.4 Å, into the empty site, and then has 3 P at 2.25 to 2.29 Å.", "At a charge of +4 it or the atoms near it can rearrange, but the best such structure that was found misses being stable by 0.58 eV where it comes nearest: one P atom nearby moves 2.4 Å, into the empty site, and then has 3 P at 2.25 to 2.28 Å.", "These energies put the crystal 8 meV per atom above its competing phases of other formulas, which is within the functional's error, so it is taken as level with them, which narrows the chemical potentials' range or fixes them.", "At a charge of +2 the defect can capture an electron from the conduction-band bottom, which frees 0.94 eV. The atoms then move, by 9.1 amu^½ Å in mass-weighted distance, and give 0.29 eV to phonons, so the emission peaks at 0.65 eV. By the forces that set off that motion, the phonons' mean energy is 13 meV, and so the Huang–Rhys factor is 22. That makes the band 0.15 eV wide at half its height in the cold, and 0.29 eV at 300 K. The two states' parabolas cross 0.36 eV up, which is the classical barrier to capture without light. Any error in HSE06's gap passes into these energies. This capture is at the level (+2/+1), 0.52 eV above the valence-band top and 0.94 eV below the conduction-band bottom. That isn't among the levels above, since the state at a charge of +1 misses being stable by 0.02 eV where it comes nearest. In that state, with one unpaired electron, one P atom nearby moves 2.4 Å, into the empty site, and then has 3 P at 2.26 to 2.30 Å. Stiff modes rule the phonons' mean energy, so the Huang–Rhys factor is a lower bound. In our tests in GaN, this method's emission peaks were 0.15 to 0.9 eV too low.", "With the Fermi level at the valence-band top, In on Zn's site and a distant vacancy of In together cost 0.8 eV less, so there this vacancy may turn into such a pair.", "The size correction reaches 1.5 eV, so the energy at a charge of +4 is less sure. At a charge of 0 and +2 it has in effect become P on Zn's site beside a vacancy of P. No barrier to that change was calculated, so a plain vacancy may persist, with other levels. Only the nearest neighbours are listed, so longer bonds may be left out.", "The remaining notes are on the crystal's structure and ground state.", "At its size, the gap in r²SCAN is typically 20 to 40% too narrow, by our tests, and can be under half the real one."]}, "run_times": {"this_property": ["Our DFT code, r²SCAN single point (8 atoms, 75 k-points): 7 s on 4 vCPUs (AMD EPYC).", "Our DFT code, HSE06 single point with band energies (8 atoms, 75 k-points, bands at 3 k-points): 55 s on 16 vCPUs (AMD EPYC).", "Our DFT code, r²SCAN single point with band energies (8 atoms, 5×5×5 k-mesh, bands at 4 k-points): 8 s on 4 vCPUs (AMD EPYC).", "Our DFT code, r²SCAN DFPT Γ-point phonons, permittivity and Born charges with their ground state (8 atoms, 147 k-points, 8×8×8 k-mesh for the density and further k-points of its own for the field's response): 92 s on 16 vCPUs (AMD EPYC).", "pydefect, finite-size charge corrections, 41 runs: 2 to 3 s each on 4 vCPUs (AMD EPYC), summing to 1.9 min.", "Its runs, timed or not, include those on the perfect crystal, and any on an element, but not those behind its hull of competing phases."]}}